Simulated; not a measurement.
{"material": "amorphous Ge₄₀Se₆₀", "family": "selector and phase-change alloys", "design": {"base": "Ge", "second": "Se", "second_percent": 60, "third": null, "third_percent": 0, "fourth": null, "fourth_percent": 0}, "nominal_atomic_percent": {"Ge": 40.0, "Se": 60.0}, "method": "One cell of this glass, which learned potentials quenched from the melt and DFT then relaxed. One cell's values scatter about the glass's. The melts were cooled under a load, which was chosen to bring six trial glasses near their measured densities. So fast a quench leaves more disorder than a real glass has, and the composition may really crystallise or unmix. VASP then calculated the cells in r²SCAN+rVV10 at one k-point, without spin. A cell counts as relaxed if no force is over 0.15 eV/Å. A learned potential proposes how the ions follow a strain or a field, and directions in which it slides are pinned. That can leave one cell's modulus a fifth too high. The moduli are Voigt's averages, an upper bound. Neighbours are counted within 0.4 Å of the sum of their covalent radii but not across four-membered rings, and their means are over the atoms. The mean bond length averages each kind of bond's median. The formation energy is from the elements' crystals and molecules, whose runs had their own cutoff and k-meshes, with no correction. The electrons' responses are plain r²SCAN's. The spectrum is of independent electrons on a finer mesh, with the empty bands raised by HSE06's shift. Tauc's line is fitted where α is 100,000 to 400,000 per cm. The index is at 1550 nm, from that spectrum alone. The index leaves out the defects' absorption, below the Tauc gap or under 0.25 eV in r²SCAN. A nearly gapless cell's index can be a fifth from the others'.", "check_against_measurements": {"summary": "Against measurements on chalcogenide films and glasses, this method's mean error, and its root-mean-square error in a change, were: density 3% low and 4% (32 cases, and 1 with no value); Young's modulus 14% low and 20% (32 cases); index 7% high and 11% (18 cases); dielectric constant κ 4% high and 24% (8 cases, and 2 with no value); Tauc gap 22% low and 29% (27 cases). Over amorphous materials of all sorts, they were 1% high and 2% for 50 bond lengths, and 1% high and 13% for 53 coordination numbers. Between like materials the Tauc gap did no better than predicting no change. There were too few cases to judge dielectric constant κ. No formation energy or thermal conductivity was compared.", "properties": {"density": {"bar": "met", "least_change_taken_as_resolved": "10%"}, "Young's modulus": {"bar": "missed, with an error in a change of 20%, against a bar of 13% and 44% for predicting no change", "least_change_taken_as_resolved": "22%"}, "refractive index": {"bar": "missed, with an error in a change of 11%, against a bar of 3.5% and 22% for predicting no change", "least_change_taken_as_resolved": "13%"}, "mean bond length": {"bar": "missed, with an error in a change of 2.7% among films, against a bar of 2% and 22% for predicting no change", "least_change_taken_as_resolved": "4%"}, "mean coordination number": {"bar": "missed, with an error in a change of 13% (15% among films), against a bar of 10% and 69% for predicting no change", "least_change_taken_as_resolved": "17%"}}, "failed": {"Tauc gap, between like materials": "an error in a change of 29%, against a bar of 9% and 24% for predicting no change"}}, "atoms_in_the_cell": {"Ge": 40, "Se": 60}, "density_g_per_cm3": 4.41, "youngs_modulus_gpa": 22.178, "mean_coordination": 2.78, "mean_bond_length_angstrom": 2.405, "formation_energy_ev_per_atom": -0.174, "static_dielectric_constant": 12.789, "refractive_index": 2.815, "tauc_gap_ev": 1.161, "bulk_modulus_gpa": 16.925, "shear_modulus_gpa": 8.652, "electronic_dielectric_constant": 7.521, "hse06_gap_between_levels_at_gamma_ev": 1.01, "failures": [], "structure_from_the_learned_potential": {"cubic_cell_side_angstrom": 14.133, "positions_angstrom": {"Ge": [[0.606, 9.563, 9.3], [4.323, 8.352, 7.853], [4.771, 6.472, 4.98], [5.518, 11.654, 7.141], [1.567, 8.869, 1.799], [1.651, 1.117, 3.088], [11.177, 6.852, 5.433], [4.404, 10.874, 0.933], [7.304, 0.431, 13.639], [10.827, 11.944, 10.284], [11.141, 4.442, 12.78], [10.01, 12.403, 2.675], [9.202, 7.555, 13.128], [0.572, 2.674, 0.026], [12.258, 3.536, 6.274], [12.384, 0.578, 1.86], [4.425, 3.37, 11.215], [6.826, 0.168, 5.982], [3.678, 10.228, 4.409], [0.394, 1.452, 6.63], [7.687, 13.436, 10.069], [8.463, 3.225, 10.35], [4.919, 13.539, 12.881], [11.567, 9.235, 7.936], [2.911, 2.098, 13.95], [13.462, 0.489, 10.164], [13.124, 9.777, 11.17], [8.424, 3.297, 6.765], [8.108, 4.717, 4.711], [12.86, 8.791, 13.426], [3.667, 9.475, 11.601], [7.682, 1.869, 2.908], [9.869, 13.333, 8.246], [13.691, 6.476, 13.838], [7.845, 4.228, 13.753], [7.309, 10.791, 12.338], [2.735, 4.936, 2.441], [0.348, 4.521, 12.482], [10.521, 10.265, 4.785], [2.267, 6.756, 10.368]], "Se": [[6.824, 3.355, 8.444], [0.002, 10.274, 0.691], [12.682, 3.789, 11.118], [4.533, 7.358, 10.215], [10.601, 9.162, 0.064], [9.115, 12.375, 12.148], [13.432, 10.653, 7.601], [12.295, 5.046, 4.433], [6.335, 9.866, 8.385], [5.691, 12.041, 10.958], [9.028, 1.022, 6.229], [6.762, 11.004, 0.496], [10.904, 9.335, 10.272], [6.947, 1.334, 11.233], [0.605, 13.836, 8.16], [11.27, 12.499, 4.7], [3.27, 11.426, 6.403], [5.898, 1.853, 4.574], [0.704, 6.627, 1.838], [6.088, 5.116, 3.481], [2.521, 5.758, 4.715], [11.009, 0.807, 9.665], [3.764, 8.603, 0.94], [0.581, 3.25, 2.412], [6.933, 4.794, 11.652], [1.905, 4.395, 10.601], [10.351, 6.267, 11.505], [11.701, 6.902, 7.747], [0.292, 13.444, 2.666], [12.208, 8.67, 4.325], [12.911, 12.178, 11.531], [4.048, 4.127, 13.525], [9.458, 3.387, 3.22], [10.464, 3.98, 7.775], [5.469, 8.704, 4.322], [13.109, 1.095, 13.653], [9.558, 9.945, 6.927], [3.728, 1.144, 1.835], [4.228, 12.013, 2.965], [11.351, 12.672, 0.817], [5.42, 6.182, 7.169], [5.592, 13.948, 8.034], [2.51, 10.799, 9.812], [7.956, 13.686, 2.581], [11.975, 5.163, 0.714], [0.986, 7.35, 8.49], [9.681, 2.736, 13.489], [6.997, 12.055, 5.332], [12.525, 1.399, 5.326], [3.102, 12.085, 13.535], [3.245, 0.925, 11.85], [1.463, 9.486, 4.072], [0.067, 3.611, 7.624], [8.964, 10.27, 3.007], [1.719, 7.99, 12.266], [6.447, 2.621, 0.875], [2.407, 1.451, 5.307], [8.204, 6.278, 0.773], [7.557, 8.563, 11.626], [8.851, 6.946, 4.97]]}}, "structure_relaxed_by_dft": {"cubic_cell_side_angstrom": 14.224, "positions_angstrom": {"Ge": [[0.596, 9.636, 9.355], [4.306, 8.372, 7.797], [4.734, 6.446, 4.987], [5.584, 11.617, 7.149], [1.568, 8.95, 1.777], [1.716, 1.241, 3.197], [11.166, 6.867, 5.471], [4.513, 10.939, 0.941], [7.724, 0.498, 13.784], [10.745, 11.995, 10.527], [11.305, 4.496, 12.794], [9.964, 12.493, 2.62], [9.308, 7.582, 13.178], [0.639, 2.661, 0.065], [12.248, 3.557, 6.253], [12.534, 0.565, 1.916], [4.504, 3.567, 11.438], [6.84, 0.213, 6.178], [3.683, 10.299, 4.419], [0.3, 1.452, 6.676], [7.605, 13.545, 9.874], [8.498, 3.216, 10.259], [5.244, 13.684, 13.125], [11.634, 9.264, 7.949], [3.05, 2.28, 14.203], [13.53, 0.419, 10.25], [13.213, 9.839, 11.224], [8.324, 3.315, 6.725], [8.127, 4.695, 4.653], [12.955, 8.792, 13.473], [3.722, 9.489, 11.614], [7.204, 1.933, 2.931], [10.034, 13.375, 8.405], [13.854, 6.494, 13.88], [7.898, 4.283, 13.538], [7.467, 10.835, 12.449], [2.657, 4.972, 2.476], [0.477, 4.507, 12.572], [10.573, 10.351, 4.791], [2.24, 6.778, 10.415]], "Se": [[6.778, 3.35, 8.47], [14.174, 10.31, 0.675], [12.87, 3.821, 11.18], [4.509, 7.419, 10.184], [10.739, 9.077, 0.154], [9.381, 12.21, 12.571], [13.527, 10.673, 7.623], [12.33, 5.1, 4.447], [6.34, 9.813, 8.387], [5.872, 12.114, 11.107], [9.045, 1.002, 6.453], [6.871, 10.98, 0.528], [11.013, 9.386, 10.313], [7.11, 1.25, 11.239], [0.515, 13.894, 8.179], [11.251, 12.595, 4.662], [3.32, 11.537, 6.413], [5.75, 1.97, 5.195], [0.676, 6.716, 1.837], [6.059, 5.114, 3.485], [2.46, 5.797, 4.761], [11.066, 0.744, 9.929], [3.779, 8.683, 0.939], [0.533, 3.301, 2.461], [7.047, 4.936, 11.442], [1.946, 4.398, 10.602], [10.527, 6.354, 11.552], [11.59, 6.908, 7.822], [0.431, 13.616, 2.681], [12.271, 8.717, 4.458], [12.966, 12.262, 11.567], [3.809, 4.485, 13.677], [9.277, 3.294, 3.161], [10.452, 3.985, 7.736], [5.426, 8.715, 4.389], [13.253, 1.096, 13.772], [9.639, 10.063, 6.963], [3.867, 1.474, 2.067], [4.324, 12.062, 2.988], [11.552, 12.725, 0.891], [5.381, 6.185, 7.192], [5.625, 13.852, 8.262], [2.51, 10.851, 9.883], [7.977, 13.857, 2.444], [12.123, 5.166, 0.662], [0.886, 7.39, 8.593], [9.788, 2.821, 13.369], [7.06, 12.22, 5.388], [12.583, 1.434, 5.278], [3.315, 12.301, 13.68], [3.546, 1.062, 12.17], [1.454, 9.605, 4.047], [14.153, 3.607, 7.671], [9.033, 10.274, 3.016], [1.822, 7.963, 12.379], [6.539, 2.618, 0.324], [2.373, 1.48, 5.468], [8.263, 6.238, 0.638], [7.679, 8.619, 11.663], [8.853, 6.935, 4.962]]}}, "run_times": ["melt and quench on a learned NEP in LAMMPS, and an anneal on PET-MAD-S 1.6, 6 runs (100 atoms): 774 to 871 s each on 4 vCPUs (AMD EPYC, Intel Xeon).", "r²SCAN+rVV10 relaxation in VASP, 6 runs (100 atoms): 410 to 1,213 s each on 16 vCPUs (AMD EPYC, Intel Xeon).", "r²SCAN response to a field in VASP, 4 runs (100 atoms): 909 to 3,490 s each on 16 vCPUs (AMD EPYC, Intel Xeon).", "r²SCAN+rVV10 force constants in VASP, 4 runs (100 atoms): 427 to 742 s each on 16 vCPUs (AMD EPYC, Intel Xeon).", "r²SCAN+rVV10 elastic constants in VASP, 6 runs (100 atoms): 644 to 2,364 s each on 16 vCPUs (AMD EPYC, Intel Xeon).", "HSE06 levels in VASP, 4 runs (100 atoms): 181 to 262 s each on 16 vCPUs (AMD EPYC, Intel Xeon).", "r²SCAN optical spectrum in VASP, 4 runs (100 atoms): 479 to 641 s each on 16 vCPUs (AMD EPYC, Intel Xeon)."]}